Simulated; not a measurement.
{"formula": "Ni9In2Sn", "space_group": "P4/mmm", "property": "magnetocrystalline anisotropy and orbital moments", "method": {"name": "r²SCAN with spin–orbit coupling, in the projected form, by second variation, summed by tetrahedra, without the spins' canting", "program": "dft", "known_error": "On 20 ferromagnetic metals in our tests, given their measured structures and orders, it had the measured easy direction for 16 and the anisotropy constant within a factor of two for 10, but another order can reverse its sign. r²SCAN has no unique form for spins that can tilt. On 60 random magnets with small cells, in the DFT code but with smearing, older PAW data and coarser k-meshes, the spin–orbit part in its multicollinear form, which we trust less, differed from the projected form's by a median of 21%, and had the other sign for 6."}, "notes": ["The anisotropy is for 0 K, and includes the dipolar energy. We haven't tested the orbital moments against measurements.", "An element's sites are numbered as they come in the structure."], "caution": "Some of these results are doubtful; see the notes after them.", "values": {"anisotropy_constant_MJ_per_m3": -0.075, "anisotropy_energy_meV_per_magnetic_atom": -0.0088, "easy_plane_at_right_angles_to": "c", "direction_is_clear_of_the_k_point_error": false, "spin_magnetisation_T": 0.16, "orbital_moments_μB": {"spins along c": {"Ni1": 0.006, "Ni2": 0.029, "Ni3": 0.018, "Ni4": 0.02}, "spins along a": {"Ni1": 0.012, "Ni2": 0.026, "Ni3": 0.029, "Ni4": 0.015}}}, "structure": {"cell": {"a": 3.696, "c": 11.085}, "sites": [["Ni", "1a", 0, 0, 0], ["Ni", "2e", 0, 0.5, 0.5], ["Ni", "2g", 0, 0, 0.3324], ["Ni", "4i", 0, 0.5, 0.1655], ["In", "2h", 0.5, 0.5, 0.3333], ["Sn", "1c", 0.5, 0.5, 0]], "relaxed_in": "r²SCAN", "starting_structure": "a calculated one from the Alexandria database"}, "ground_state": {"method": "r²SCAN", "program": "dft", "energy_above_hull_meV_per_atom": 51, "magnetic_order": "ferromagnetic"}, "notes_on_the_results": {"notes": ["Spin–orbit coupling is added to the collinear state by second variation. In r²SCAN the spin moments within atomic spheres are Ni1 0.15, Ni2 0.38, Ni3 0.36, Ni4 0.23 μB.", "The spins come out lying in the plane at right angles to c. Along c they cost 0.0088 meV per magnetic atom more, so K = −0.075 MJ/m³, to within about 0.052 from the k-points and how they are summed. K is too near its error, so which direction is easier isn't settled.", "In meV per magnetic atom, the energy along a less that along c is made of −0.0042 from spin–orbit coupling in second variation with smearing, −0.0046 from removing the smearing and −0.0001 from the dipolar fields between the atoms (without a sample's shape). Half the change in each element's spin–orbit energy is Ni −0.0023, In +0.0001, Sn −0.0004. That splits what two elements cause together equally between them, and would add up to the first part if second order were exact. Here the shares add up to −0.0025, which is far from it, so they are at best a rough guide to which element causes the anisotropy.", "Orbital moments are means over a site's atoms, projected on orthogonalised (Löwdin) atomic orbitals, in second variation, and positive where parallel to the atom's spin.", "The anisotropy field 2|K|/M would be 1.16 T, but no field, magnetic hardness or energy product is given as a value, since K's sign isn't settled.", "The dipolar part is summed over the spin density of the run without spin–orbit coupling. It leaves out each atom's field on itself, taking an atom to be all the points that lie nearest to it.", "In its projected form, r²SCAN sees the spin density only along the direction that is being tested, so a tilt of the spins away from that direction has no exchange field. Symmetry lets the spins cant when they lie along some of these directions. The projected form leaves out the energy of that canting, which can exceed the whole anisotropy, and reverse its sign.", "The finest k-mesh has 2,304 points. The directions' energies are summed on it by tetrahedra, which have no smearing but converge more slowly with the k-mesh. The density, the spin and orbital moments and the elements' shares have a Gaussian smearing of 0.1 eV. The PAW data and the cutoff, of 528 eV, are the defaults of the DFT code.", "The remaining notes are on the crystal's structure and ground state.", "DFT often gives a metal weak moments that the real one lacks, so this one's may not be real."]}, "run_times": {"this_property": ["r²SCAN single point (12 atoms, 288 k-points, spin-polarised): 67 s on 4 vCPUs (Intel Xeon).", "NumPy and SciPy, dipolar sum over the spin density: 14 s on 4 vCPUs (Intel Xeon).", "r²SCAN single point with force-theorem magnetic anisotropy, continued from the converged state (12 atoms, 288 k-points, 2,304-point k-mesh for the non-self-consistent bands, spin-polarised): 10 min on 4 vCPUs (Intel Xeon).", "Together these used 47 vCPU-minutes."]}}